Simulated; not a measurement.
{"formula": "Sc3Ag", "space_group": "Imma", "property": "plasma frequency and Fermi velocity", "method": {"name": "r²SCAN", "program": "The DFT code and BoltzTraP2 26.3.1", "known_error": "In our tests on 28 metals, its plasma frequencies missed the measured ones by 13% in the median and were mostly too high, most of all in the magnets Fe and FeSn, at 1.7 and 2.6 times the measured."}, "notes": ["BoltzTraP2 interpolated the bands from 3736 irreducible k-points. The sums over the Fermi surface are at 300 K, without spin–orbit coupling. The plasma frequency is Drude's, unscreened. All electrons are taken to have one mean free path λ, which isn't calculated. Correlations that make electrons heavier are left out."], "structure": {"cell": {"a": 6.316, "b": 8.822, "c": 6.387}, "sites": [["Sc", "4e", 0, 0.25, 0.0884], ["Sc", "8g", 0.25, 0.5481, 0.25], ["Ag", "4e", 0, 0.25, 0.5036]], "relaxed_in": "r²SCAN", "starting_structure": "a calculated one from the Alexandria database"}, "values": {"plasma_frequency_eV": 1.36, "rms_fermi_velocity_1e5_m_per_s": 2.18, "resistivity_times_mean_free_path_1e-16_ohm_m2": 64.1, "lowest_plasma_frequency_eV": 1.23, "highest_plasma_frequency_eV": 1.58, "resistivity_times_mean_free_path_along_best_axis_1e-16_ohm_m2": 46.6, "resistivity_times_mean_free_path_along_worst_axis_1e-16_ohm_m2": 79.9}, "ground_state": {"method": "r²SCAN", "program": "dft", "energy_above_hull_meV_per_atom": 16, "magnetic_order": "none"}, "notes_on_the_results": {"notes": ["The plasma frequency is 1.58 eV along a, 1.24 along b and 1.23 along c, with a root mean square of 1.36. On their own k-mesh, these sums have 0.33 states per eV and atom at the Fermi level.", "The resistivity times λ is 46.6 × 10⁻¹⁶ Ω m² along a, 77.9 along c and 79.9 along b, with a harmonic mean of 64.1."]}, "run_times": {"this_property": ["r²SCAN single point with band energies (8 atoms, 288 k-points, bands at 77 k-points): 21 s on 4 vCPUs (AMD EPYC).", "r²SCAN single point with band energies, 9 runs (8 atoms, 288 k-points): from 11 s (bands at 195 k-points) to 42 s (bands at 1,868 k-points) on 16 vCPUs (AMD EPYC), summing to 3.1 min.", "BoltzTraP2, band interpolation and Boltzmann transport, 4 runs (8 atoms, 8 bands): from 4 s (77 irreducible k-points) to 12 s (1,331 irreducible k-points) on 4 vCPUs (AMD EPYC), summing to 26 s.", "BoltzTraP2, band interpolation and Boltzmann transport (8 atoms, 8 bands, 3,736 irreducible k-points): 49 s on 32 vCPUs (Intel Xeon).", "Together these used 79 vCPU-minutes."]}}